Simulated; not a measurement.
{"material": "amorphous Ge₂₃Se₅₃S₂₄", "nominal_atomic_percent": {"Ge": 23.0, "S": 24.0, "Se": 53.0}, "how_its_cells_were_made": "A learned potential (a NEP) cooled 6 melts of about 100 atoms (starting temperature 1200 K) at 0.7 K/ps, under 0.3 GPa, and another, PET-MAD, annealed them. VASP, in r²SCAN+rVV10 without spin, then relaxed each glass's atoms and volume at 0 K. The melts were cooled under a load, which was chosen to bring six trial glasses near their measured densities. So fast a quench leaves more disorder than a real glass has, and the composition may really crystallise or unmix.", "cell": "Number 1 of 6. One cell's values scatter about the glass's.", "atoms_in_the_cell": {"Ge": 23, "S": 24, "Se": 53}, "structure": {"method": "A learned potential's quench, last relaxed in r²SCAN+rVV10 by our DFT code.", "cubic_cell_side_angstrom": 14.446, "positions_angstrom": {"Ge": [[4.84, 9.64, 2.35], [14.3, 6.84, 0.72], [10.05, 5.46, 7.17], [5.01, 6.38, 11.14], [10.46, 2.24, 5.07], [2.56, 5.48, 6.44], [9.59, 8.24, 5.44], [4.41, 11.86, 11.04], [8.73, 7.79, 12.69], [2.27, 0.09, 3.33], [5.56, 0.06, 10.46], [6.52, 7.65, 3.89], [10.27, 1.94, 13.77], [1.92, 8.84, 6.41], [12.18, 2.0, 11.02], [8.33, 2.19, 2.08], [2.41, 4.03, 9.89], [11.99, 13.34, 9.53], [6.74, 9.22, 10.57], [12.87, 13.66, 12.93], [1.63, 6.4, 12.32], [12.7, 1.75, 7.62], [2.53, 11.67, 4.15]], "S": [[12.32, 5.95, 2.86], [11.26, 3.44, 12.44], [6.59, 7.16, 9.79], [4.36, 4.98, 9.53], [8.58, 7.17, 7.09], [7.13, 14.44, 8.86], [6.88, 9.07, 12.8], [13.89, 1.06, 12.16], [12.81, 3.29, 9.29], [4.83, 1.82, 3.62], [3.71, 13.51, 9.71], [6.03, 6.12, 5.49], [12.7, 12.14, 11.26], [5.88, 9.77, 4.31], [10.62, 1.22, 7.04], [9.03, 10.39, 5.75], [0.17, 9.19, 7.78], [7.02, 2.76, 6.75], [10.25, 3.03, 1.3], [0.74, 5.3, 10.6], [4.98, 2.95, 1.89], [2.09, 13.32, 12.82], [4.05, 13.21, 3.61], [4.99, 10.21, 9.66]], "Se": [[5.41, 7.39, 1.81], [12.97, 4.89, 0.95], [8.76, 10.11, 9.78], [14.29, 7.79, 12.99], [2.7, 11.22, 12.59], [5.85, 0.99, 7.35], [12.09, 6.6, 7.5], [9.99, 8.32, 10.68], [0.53, 5.9, 5.3], [2.06, 3.41, 7.63], [12.54, 1.89, 3.97], [12.44, 11.86, 6.34], [12.81, 8.04, 2.16], [13.89, 14.38, 8.54], [1.99, 1.06, 1.15], [4.2, 5.16, 4.71], [2.14, 6.46, 1.32], [8.68, 12.34, 2.53], [13.79, 2.79, 5.77], [6.26, 12.91, 12.1], [7.44, 0.56, 0.58], [8.16, 5.45, 12.71], [3.16, 7.34, 7.76], [10.83, 11.89, 8.05], [10.93, 14.14, 14.21], [11.34, 9.88, 13.3], [3.32, 7.94, 11.71], [7.92, 10.88, 0.82], [2.85, 2.07, 4.57], [6.83, 4.07, 2.26], [0.57, 13.02, 4.08], [10.48, 0.52, 10.37], [10.38, 7.98, 14.37], [2.47, 10.09, 2.37], [7.97, 1.83, 13.12], [14.36, 11.36, 7.56], [8.73, 0.95, 4.07], [1.39, 7.86, 4.29], [7.2, 4.12, 8.49], [3.17, 10.84, 6.26], [14.05, 12.18, 14.42], [3.48, 14.37, 14.24], [9.78, 4.5, 5.0], [9.48, 4.1, 9.0], [11.96, 7.82, 5.49], [5.87, 5.45, 13.17], [5.62, 11.3, 0.85], [12.06, 11.21, 0.76], [8.83, 7.51, 3.33], [5.1, 2.2, 11.42], [2.27, 4.86, 14.03], [2.76, 2.25, 11.45], [10.12, 11.24, 3.99]]}}, "density": {"method": "The volume that VASP's r²SCAN+rVV10 gave after the learned potential's quench.", "known_error": "It was about 4% under the measured density in 32 chalcogenide glasses and films.", "g_per_cm3": 3.65}, "thermal_conductivity": {"method": "Calculated by the harmonic theory of Allen and Feldman, in r²SCAN+rVV10 without spin, by our plane-wave PAW DFT code. That relaxed the cell's atoms again at its volume, to 0.003 eV/Å, and found its force constants by perturbation theory, at 300 eV and Γ. They were interpolated to 4×4×4 wavevectors, with the long-ranged forces of the Born charges. A mode's diffusivity sums its couplings to the others by the heat flux, and we gave that sum's delta function a Gaussian's standard deviation of 0.46 meV, which is four spacings of the lower half of the modes. The modes have Bose–Einstein statistics, and the structure is frozen at every temperature. Anharmonicity, the long free paths of sound waves, any electrons' heat and a film's interfaces are left out.", "known_error": "It usually reads low, and it failed its check on changes. For about 35 chalcogenide glasses and films at room temperature, it gave a median of about 0.75 of the measured value, and 0.6 to 1.15 for eight in ten. Most bulk selenides read about 0.7, as did Ge₂Sb₂Te₅, the best-measured film, while one laboratory's films and two Te-rich glasses mostly read high. It followed the changes among bulk Ge–Ga–Se glasses, but among like tellurides it did worse than assuming none. Other temperatures are unchecked, and many such glasses soften or crystallise below 600 K.", "at_300_k_w_per_m_k": 0.12, "along_x_y_and_z_at_300_k_w_per_m_k": [0.115, 0.129, 0.116], "by_temperature_w_per_m_k": {"100 K": 0.107, "150 K": 0.114, "200 K": 0.117, "250 K": 0.119, "300 K": 0.12, "400 K": 0.121, "500 K": 0.122, "600 K": 0.122}}, "dielectric_response": {"method": "Perturbation theory in r²SCAN+rVV10 by our DFT code, on one shifted k-point, with the ions' part from the harmonic modes at Γ. One soft mode can dominate that part in a cell.", "known_error": "These weren't checked against measurements, and defect levels in a quenched cell's gap can inflate them. In 99 chalcogenide cells the electronic constant was a median 6% above that of a method in VASP, and the static one 9%.", "electronic_dielectric_constant": 5.66, "static_dielectric_constant": 7.18, "mean_born_charges_e": {"Ge": 2.39, "S": -1.1, "Se": -0.54}}, "run_times": ["r²SCAN+rVV10 relaxation, perturbation theory with a field and Allen–Feldman sums in our DFT code (100 atoms): 1,004 s on 16 vCPUs (AMD EPYC)."]}